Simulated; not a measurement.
{"subject": "A step of wet etching: the Si–H bond of Si(SiH₃)₂(OH)–H, attacked in water by HO₂⁻, as an oxidant, with 3 further water molecules", "context": "The cluster is a free molecule that stands for one site of silicon, with no lattice to hold it. The etchant is met in the SC-1 clean. Clusters and etchants are crossed systematically, so this needn't be a workable etch, and one step's rate isn't a film's etch rate.", "cluster_smiles": "O[Si:1]([SiH3])([SiH3])[H:2]", "etchant_smiles": "[O-:3][OH:4]", "numbered_atoms": "1 is the centre, 2 leaves it, and 3 or an atom like it attacks, and parts from 4. Protons on N, O, S and halogens are free to move, so the names are of the starting forms.", "total_charge": -1, "method": {"search": "A learned potential (OrbMol-v2), with a correction for the solvent that we fitted to DFT, searched at random for the complexes, intermediates and saddles, with protons passing directly or by way of the other molecules. It kept only paths on which the named etchant breaks the named bond, though a water may bind the centre too, and which leave the cluster's other bonds whole. So an attack by another of the molecules, on another bond or on a capping group may be faster. Most of that search ran on a quicker network that we taught to copy the potential, which then refined the lowest. All structures are closed shells, so no path by way of radicals, or of the solid's own electrons and holes, was searched.", "structures_and_vibrations": "B3LYP-D4 in PySCF, in a C-PCM continuum of water with SMD's radii (but at least 2 Å for metals), then converged the lowest candidates, followed each saddle downhill to both its ends by relaxations in short steps, and gave the vibrations, by differences of its forces. Its basis is def2-SVP on H to F, and def2-TZVP on heavier atoms without the main groups' f functions, with diffuse functions on N, chalcogens and halogens. Every structure, vibration and energy here is from DFT or beyond. ", "energies": "Final energies are single points by PySCF, in the def2-TZVPD basis with density fitting, in SMD's continuum of water at 25 °C, with SMD18's radii for Br and I and at least 2 Å for each metal. Elements past Kr have def2's scalar-relativistic core potentials, and there is no other relativity, no spin–orbit coupling and no counterpoise correction. The second continuum is C-PCM, with 1.2 times the van der Waals radii (1.32 Å for H, and at least 2.4 Å for metals) and no surface tensions. The values in a vacuum are on the same structures. There most ions with two or more negative charges don't bind their last electrons, which only the basis holds in. CCSD(T) is a composite estimate of its basis limit in a vacuum, with ωB97M-V's solvation energy added: Hartree–Fock in quadruple zeta, MP2's correlation extrapolated from triple and quadruple zeta (both by PySCF), and Psi4's DLPNO-CCSD(T) less its local MP2 in triple zeta, with its normal cut-offs, but for a tight one on pairs and looser ones on triples. The bases are jun-cc-pV(n+d)Z for H, B to F and Al to Cl, cc-pwCVnZ for the d block, and aug-cc-pwCVnZ less its highest diffuse shell for the heavier p block, with core potentials from Cu on. The d block's outer cores and the heavier p block's d shells are correlated, and other cores are frozen. On 14 small reactions of ours, the local approximation was 0.014 eV (0.6% of their mean size) from canonical CCSD(T) on average, and at most 0.04 eV (3%), and bound every complex a little too weakly.", "charges_and_bond_orders": "Charges, Wiberg's bond orders (both in intrinsic atomic orbitals) and frontier levels are ωB97M-V's in SMD. Atoms are numbered by their lines in that point's own structure, and angles are in degrees.", "free_energies": "A free energy adds to each method's energy the zero-point and thermal terms of a rigid rotor and harmonic oscillator, with Grimme's free-rotor entropy for soft modes, at 1 mol/L. Each state is the lowest arrangement that was found for it, with no symmetry number or entropy of conformers, so values are for one bond. Changes of conformer and of hydrogen bonds, the moves of protons away from an intermediate's centre or within the reactants' and products' complexes, and a metal's uptake of water are all taken to be fast.", "barriers_and_rates": "The barrier is the largest rise in free energy along the path, from the separate reactants, their complex, or any intermediate that is reached before that rise's top. B3LYP-D4, with estimated thermal terms, judges which minima off the path are so reached. But where such a minimum seemed deep enough to raise the barrier, and its way in lay within about 30 kJ/mol of that top, ωB97M-V at 25 °C settles it for all methods. Every method's barrier is along the path that is lowest by ωB97M-V, which needn't be its own lowest. Rates are Eyring's, with no tunnelling or recrossing. The continuum is that of pure water at 25 °C at every temperature, which is a rough stand-in for a hot or concentrated bath, and its own entropy is counted in the energy. Bringing molecules together costs a gas's entropy here, so a barrier from the separate reactants probably grows too fast with temperature, by roughly 15 kJ/mol in 100 K, and these rates give no reliable activation energy."}, "known_errors": "These calculations missed their check against measurements, in every method. On 31 measured rates of molecules in water, ωB97M-V's barriers are 13 kJ/mol (17%) off on average, which is over a hundredfold in rate. It orders 49 of 53 clearly different pairs of molecules' rates rightly, but its differences are about as far off as the measured ones are large. Against 19 etch rates of Si, Ge and their compounds, each taken as one site's barrier, it's 27 kJ/mol (30%) off, and orders only 16 of 21 clear pairs rightly, so it doesn't predict selectivities. Its 22 activation energies are 30 kJ/mol (51%) too low on average. No molecule tested an oxidation, fluoride's attack on Si, or any bond of Si or Ge but Si–O, and nothing tested HfO₂, ZrO₂, a low-k film or any III–V compound but AlN. For Si–Si and Si–H bonds, ωB97M-V's barriers are 4 kJ/mol (5%) off on average against five etch rates of silicon, in baths with no oxidant. In our oxidations by peroxides, ωB97M-V is on average 14 kJ/mol (about 12% of the barrier) above CCSD(T) at 100 highest saddles whose O–O is over 1.7 Å, by up to 49, but on average level with it at 292 shorter ones. So a barrier with a long O–O is probably too high, and its choice between two mechanisms with unlike O–O lengths is unreliable. The products' complex is the lowest oxidised form that was found, which may lie further steps beyond the last saddle. In our own tests, three new searches in place of the one, with an earlier and less thorough way of following them up, moved 102 barriers by 4 kJ/mol (6%) on average, 13 of them by over 10, and by at most 26. Converging and vibrating the structures again in a triple-zeta basis on every atom moved 21 smaller cases' barriers by 1.2 kJ/mol (1.4%) on average, and by at most 4. The forces leave out the grid's response. Adding it, on a finer grid, moved 34 structures' free energies by 0.3 kJ/mol on average (0.4% of a typical barrier), and by at most 3.", "separate_reactants": {"about": "The zero of every level is the cluster alone at 1 mol/L, and the etchant together with its waters at 1 mol/L, each in the continuum. The etchant's waters are arranged as in a further search, for forms with fewer hydrogen bonds, whose softer vibrations lower the free energy. ", "cluster": {"centre": "Si2", "centre's_charge": 0.7, "centre's_neighbours": [{"atoms": "Si2–H6", "group": "H, which leaves", "length_ang": 1.486, "bond_order": 0.93, "charge": -0.14}, {"atoms": "Si2–O1", "group": "OH", "length_ang": 1.676, "bond_order": 0.74, "charge": -0.91, "hydrogen_bonds_accepted": 0, "angle_from_the_leaving_atom": 104}, {"atoms": "Si2–Si3", "group": "SiH₃", "length_ang": 2.355, "bond_order": 0.96, "charge": 0.35, "angle_from_the_leaving_atom": 110}, {"atoms": "Si2–Si4", "group": "SiH₃", "length_ang": 2.355, "bond_order": 0.96, "charge": 0.35, "angle_from_the_leaving_atom": 109}], "highest_filled_eV": -9.28, "lowest_empty_eV": 0.769}, "etchant_with_its_waters": {"molecules": "HO₂⁻ + 3 H₂O", "highest_filled_eV": -8.871, "imaginary_modes_counted_as_real_per_cm": ["54i"]}}, "mechanism": "oxidation in several steps", "lowest_path_found": [{"point": "the reactants' complex", "molecules": "Si₃H₇O⁻ + H₂O₂ + 3 H₂O", "free_energy_at_25_C_kJ_per_mol": {"ωB97M-V": 0.4, "PBE0-D3(BJ)": -4.4, "r²SCAN-D4": -6.4, "LC-ωPBE-D3(BJ)": 2.2, "CCSD(T)": -0.2, "ωB97M-V in C-PCM": -5.1}, "energy_without_thermal_terms_by_ωB97M-V_kJ_per_mol": -68.8, "centre": "Si2", "centre's_charge": 0.71, "centre's_neighbours": [{"atoms": "Si2–H5", "group": "H, which leaves", "length_ang": 1.501, "bond_order": 0.88, "charge": -0.18}, {"atoms": "Si2–O1", "group": "O", "length_ang": 1.623, "bond_order": 0.88, "charge": -1.01, "hydrogen_bonds_accepted": 3, "angle_from_the_leaving_atom": 112}, {"atoms": "Si2–Si3", "group": "SiH₃", "length_ang": 2.36, "bond_order": 0.94, "charge": 0.32, "angle_from_the_leaving_atom": 106}, {"atoms": "Si2–Si4", "group": "SiH₃", "length_ang": 2.361, "bond_order": 0.94, "charge": 0.31, "angle_from_the_leaving_atom": 106}]}, {"point": "saddle 1", "what": "Between the two ends of its descents, Si2–O6 forms.", "unstable_mode_per_cm": "87i", "that_mode_mostly_changes": ["Si2–O6"], "free_energy_at_25_C_kJ_per_mol": {"ωB97M-V": 27.2, "PBE0-D3(BJ)": 32.9, "r²SCAN-D4": 25.3, "LC-ωPBE-D3(BJ)": 36.5, "CCSD(T)": 33.0, "ωB97M-V in C-PCM": 20.7}, "energy_without_thermal_terms_by_ωB97M-V_kJ_per_mol": -49.8, "centre": "Si2", "centre's_charge": 0.73, "centre's_neighbours": [{"atoms": "Si2–H5", "group": "H, which leaves", "length_ang": 1.515, "bond_order": 0.84, "charge": -0.22}, {"atoms": "Si2–O1", "group": "OH", "length_ang": 1.682, "bond_order": 0.73, "charge": -0.92, "hydrogen_bonds_accepted": 0, "angle_from_the_leaving_atom": 96}, {"atoms": "Si2–Si3", "group": "SiH₃", "length_ang": 2.353, "bond_order": 0.94, "charge": 0.33, "angle_from_the_leaving_atom": 99}, {"atoms": "Si2–Si4", "group": "SiH₃", "length_ang": 2.346, "bond_order": 0.94, "charge": 0.33, "angle_from_the_leaving_atom": 105}, {"atoms": "Si2–O6", "group": "O(O)", "length_ang": 2.327, "bond_order": 0.18, "charge": -0.54, "hydrogen_bonds_accepted": 2, "angle_from_the_leaving_atom": 177}]}, {"point": "intermediate 1", "what": "an adduct", "molecules": "Si₃H₉O₃⁻ + 3 H₂O", "free_energy_at_25_C_kJ_per_mol": {"ωB97M-V": 12.6, "PBE0-D3(BJ)": 20.6, "r²SCAN-D4": 15.8, "LC-ωPBE-D3(BJ)": 21.1, "CCSD(T)": 19.2, "ωB97M-V in C-PCM": 6.3}, "energy_without_thermal_terms_by_ωB97M-V_kJ_per_mol": -66.0, "centre": "Si2", "centre's_charge": 0.73, "centre's_neighbours": [{"atoms": "Si2–H5", "group": "H, which leaves", "length_ang": 1.493, "bond_order": 0.87, "charge": -0.18}, {"atoms": "Si2–O1", "group": "OH", "length_ang": 1.817, "bond_order": 0.5, "charge": -0.91, "hydrogen_bonds_accepted": 1, "angle_from_the_leaving_atom": 88}, {"atoms": "Si2–Si3", "group": "SiH₃", "length_ang": 2.37, "bond_order": 0.93, "charge": 0.3, "angle_from_the_leaving_atom": 124}, {"atoms": "Si2–Si4", "group": "SiH₃", "length_ang": 2.358, "bond_order": 0.94, "charge": 0.32, "angle_from_the_leaving_atom": 120}, {"atoms": "Si2–O6", "group": "O(O)", "length_ang": 1.909, "bond_order": 0.42, "charge": -0.55, "hydrogen_bonds_accepted": 1, "angle_from_the_leaving_atom": 80}]}, {"point": "saddle 2", "what": "Between the two ends of its descents, H5–O6 forms, Si2–H5 breaks, O6–O7 breaks and H11 moves from O1 to O7.", "unstable_mode_per_cm": "629i", "that_mode_mostly_changes": ["H5–O6", "O6–O7"], "free_energy_at_25_C_kJ_per_mol": {"ωB97M-V": 62.5, "PBE0-D3(BJ)": 48.8, "r²SCAN-D4": 18.5, "LC-ωPBE-D3(BJ)": 87.2, "CCSD(T)": 52.0, "ωB97M-V in C-PCM": 53.5}, "energy_without_thermal_terms_by_ωB97M-V_kJ_per_mol": -7.9, "centre": "Si2", "centre's_charge": 0.89, "centre's_neighbours": [{"atoms": "Si2–H5", "group": "H, which leaves", "length_ang": 1.625, "bond_order": 0.53, "charge": -0.18}, {"atoms": "Si2–O1", "group": "OH", "length_ang": 1.729, "bond_order": 0.59, "charge": -0.92, "hydrogen_bonds_accepted": 1, "angle_from_the_leaving_atom": 159}, {"atoms": "Si2–Si3", "group": "SiH₃", "length_ang": 2.359, "bond_order": 0.91, "charge": 0.29, "angle_from_the_leaving_atom": 89}, {"atoms": "Si2–Si4", "group": "SiH₃", "length_ang": 2.355, "bond_order": 0.91, "charge": 0.3, "angle_from_the_leaving_atom": 92}, {"atoms": "Si2–O6", "group": "O(O)", "length_ang": 1.726, "bond_order": 0.62, "charge": -0.58, "hydrogen_bonds_accepted": 0, "angle_from_the_leaving_atom": 63}], "other_changing_bonds": [{"atoms": "H5–O6", "length_ang": 1.746, "bond_order": 0.2}, {"atoms": "O6–O7", "length_ang": 1.688, "bond_order": 0.73}]}, {"point": "the products' complex", "molecules": "Si₃H₇O₂⁻ + 4 H₂O", "free_energy_at_25_C_kJ_per_mol": {"ωB97M-V": -433.1, "PBE0-D3(BJ)": -429.9, "r²SCAN-D4": -434.2, "LC-ωPBE-D3(BJ)": -431.2, "CCSD(T)": -443.3, "ωB97M-V in C-PCM": -436.5}, "energy_without_thermal_terms_by_ωB97M-V_kJ_per_mol": -504.6, "centre": "Si2", "centre's_charge": 1.09, "centre's_neighbours": [{"atoms": "Si2–H5", "group": "H(O), which leaves", "length_ang": 3.504, "bond_order": 0, "charge": 0.38}, {"atoms": "Si2–O1", "group": "O", "length_ang": 1.611, "bond_order": 0.9, "charge": -1.03, "hydrogen_bonds_accepted": 3}, {"atoms": "Si2–Si3", "group": "SiH₃", "length_ang": 2.37, "bond_order": 0.88, "charge": 0.25}, {"atoms": "Si2–Si4", "group": "SiH₃", "length_ang": 2.363, "bond_order": 0.91, "charge": 0.29}, {"atoms": "Si2–O6", "group": "OH", "length_ang": 1.673, "bond_order": 0.73, "charge": -0.94, "hydrogen_bonds_accepted": 0}]}], "barrier": {"at_25_C_kJ_per_mol": {"ωB97M-V": 62.5, "PBE0-D3(BJ)": 53.1, "r²SCAN-D4": 31.7, "LC-ωPBE-D3(BJ)": 87.2, "CCSD(T)": 52.2, "ωB97M-V in C-PCM": 58.6}, "range_over_the_methods_kJ_per_mol": 55.5, "that_range_as_percent_of_ωB97M-V's_barrier": 89, "by_ωB97M-V_it_runs": "from the separate reactants to saddle 2", "its_parts_by_ωB97M-V_kJ_per_mol": {"energy_in_a_vacuum": -84.0, "the_continuum": 76.1, "zero_point_energy": 9.1, "thermal_enthalpy": -4.6, "minus_T_times_entropy": 65.9}, "the_same_rise_by_the_structures'_B3LYP-D4_kJ_per_mol": 59.7}, "rates": [{"celsius": 25, "barrier_by_ωB97M-V_kJ_per_mol": 62.5, "log10_of_the_rate_per_second_with_1_mol_per_L_of_etchant": {"ωB97M-V": 1.8, "PBE0-D3(BJ)": 3.5, "r²SCAN-D4": 7.2, "LC-ωPBE-D3(BJ)": -2.5, "CCSD(T)": 3.7, "ωB97M-V in C-PCM": 2.5}, "log10_of_the_dilute_rate_constant_from_the_separate_reactants_by_ωB97M-V_L_per_mol_s": 1.8}, {"celsius": 80, "barrier_by_ωB97M-V_kJ_per_mol": 74.3, "log10_of_the_rate_per_second_with_1_mol_per_L_of_etchant": {"ωB97M-V": 1.9, "PBE0-D3(BJ)": 3.9, "r²SCAN-D4": 7.4, "LC-ωPBE-D3(BJ)": -1.8, "CCSD(T)": 3.4, "ωB97M-V in C-PCM": 3.2}}], "net_reaction": {"about": "That bond's reaction with the neutral reagent, between separate molecules in the continuum with no explicit water, each at 1 mol/L but for water, which is pure. The path's own products may differ from these, as by taking up water. Against eight measured equilibria, ωB97M-V's net reactions are 28 kJ/mol (109%) too favourable for the four in which HF replaces a borate's OH, and 6 (47%) off on average for the rest.", "smiles": "OO + O[SiH]([SiH3])[SiH3] >> O + O[Si](O)([SiH3])[SiH3]", "free_energy_at_25_C_kJ_per_mol": {"ωB97M-V": -431.0, "PBE0-D3(BJ)": -423.0, "r²SCAN-D4": -425.9, "LC-ωPBE-D3(BJ)": -431.2, "CCSD(T)": -441.7, "ωB97M-V in C-PCM": -428.7}, "energy_without_thermal_terms_by_ωB97M-V_kJ_per_mol": -449.5}, "starts_in_the_search": 8497, "series": ["Si–H, with OH or SiH₃ on the centre, in which what changes is the number of SiH₃ groups on the centre", "M(OH)–H with two M′H₃ groups, in which what changes is the elements M and M′", "Si(SiH₃)(OH)R–H, in which what changes is the group R on the centre", "Si(SiH₃)₂(OH)–H with each etchant"], "structures_ang": {"the separate cluster": ["O -0.884 -1.201 -1.616", "Si -0.354 0.138 -0.758", "Si -1.498 0.364 1.288", "Si 1.972 0.069 -0.392", "H -0.777 -2.074 -1.207", "H -0.682 1.289 -1.640", "H -1.045 1.600 1.982", "H -2.969 0.446 1.080", "H -1.213 -0.800 2.169", "H 2.719 -0.046 -1.674", "H 2.406 1.311 0.303", "H 2.326 -1.096 0.463"], "the reactants' complex": ["O 0.145 0.121 -1.078", "Si 0.881 1.210 -0.127", "Si 2.943 0.418 0.704", "Si -0.454 1.842 1.714", "H 1.200 2.482 -0.858", "O 0.139 -2.345 -0.298", "O -0.140 -2.200 1.113", "O 1.099 -0.339 -3.518", "O -2.756 -1.541 1.009", "O -2.479 0.079 -1.140", "H 0.174 -1.377 -0.616", "H 3.854 -0.005 -0.399", "H 2.768 -0.757 1.603", "H 3.652 1.472 1.485", "H 0.222 2.896 2.525", "H -0.729 0.694 2.622", "H -1.773 2.391 1.286", "H -1.120 -2.014 1.122", "H 1.950 -0.780 -3.383", "H 0.757 -0.162 -2.595", "H -2.735 -0.935 0.220", "H -3.331 -2.276 0.749", "H -2.796 0.982 -0.992", "H -1.473 0.147 -1.147"], "saddle 1": ["O -1.915 2.076 0.173", "Si -1.233 1.040 1.310", "Si -1.565 -1.287 1.238", "Si 0.890 1.599 2.138", "H -2.186 1.380 2.438", "O 0.125 0.515 -0.504", "O 0.336 1.665 -1.382", "O 2.391 -0.843 -0.598", "O -1.123 -1.003 -2.304", "O 1.202 -2.585 -2.459", "H -1.356 2.155 -0.624", "H -1.714 -1.779 2.640", "H -0.464 -2.072 0.618", "H -2.825 -1.644 0.524", "H 1.621 2.467 1.169", "H 1.715 0.375 2.343", "H 0.883 2.332 3.439", "H 1.040 2.164 -0.929", "H 2.527 -1.234 0.278", "H 1.541 -0.314 -0.514", "H -0.686 -0.417 -1.618", "H -1.259 -0.430 -3.073", "H 1.712 -2.059 -1.803", "H 0.346 -2.104 -2.501"], "intermediate 1": ["O -1.801 1.120 0.301", "Si -0.388 0.431 -0.610", "Si 1.208 0.923 1.071", "Si -0.554 2.013 -2.351", "H -1.136 -0.858 -0.708", "O 0.889 -0.608 -1.577", "O 2.170 0.062 -1.726", "O 1.272 -2.824 -0.080", "O -2.295 -0.619 2.289", "O -0.141 -2.435 2.341", "H -1.697 2.030 0.618", "H 2.295 -0.082 1.239", "H 1.880 2.232 0.813", "H 0.560 1.076 2.408", "H -1.798 1.798 -3.149", "H 0.575 1.986 -3.329", "H -0.636 3.410 -1.832", "H 2.071 0.529 -2.575", "H 2.203 -2.843 0.187", "H 1.187 -2.012 -0.650", "H -3.114 -1.080 2.054", "H -2.165 0.056 1.567", "H 0.292 -2.511 1.463", "H -0.877 -1.793 2.234"], "saddle 2": ["O 0.051 1.456 0.560", "Si 1.105 0.084 0.566", "Si 1.763 0.066 -1.700", "Si 2.900 0.803 1.911", "H 1.563 -1.471 0.675", "O -0.002 -1.018 1.302", "O -1.440 -0.323 1.849", "O -2.208 -0.808 -2.233", "O -3.016 -1.754 0.204", "O -1.483 1.851 -1.728", "H -0.689 1.291 1.180", "H 1.819 1.389 -2.388", "H 0.869 -0.802 -2.525", "H 3.128 -0.530 -1.798", "H 2.645 0.517 3.355", "H 4.162 0.090 1.556", "H 3.195 2.264 1.823", "H -1.385 -0.605 2.778", "H -2.499 -1.173 -1.360", "H -1.368 -1.254 -2.421", "H -3.943 -1.529 0.376", "H -2.492 -1.234 0.870", "H -0.921 1.762 -0.925", "H -1.756 0.928 -1.928"], "the products' complex": ["O -0.347 0.665 0.492", "Si 0.678 0.089 -0.609", "Si -0.151 -1.964 -1.454", "Si 1.041 1.618 -2.373", "H 1.162 -1.520 2.466", "O 2.211 -0.204 -0.010", "O 2.022 -1.899 2.148", "O -0.274 -0.583 2.814", "O -0.826 3.270 0.554", "O -2.954 0.101 0.271", "H 1.810 -2.800 1.862", "H -0.365 -2.954 -0.357", "H 0.775 -2.601 -2.435", "H -1.461 -1.798 -2.147", "H -0.253 2.056 -2.969", "H 1.847 1.018 -3.476", "H 1.759 2.845 -1.922", "H 2.244 -0.846 0.743", "H -1.065 -1.141 2.854", "H -0.343 -0.092 1.937", "H -0.644 2.285 0.529", "H -1.491 3.413 -0.135", "H -3.392 0.721 0.871", "H -1.982 0.321 0.347"]}, "run_times": ["search by a learned potential (OrbMol-v2) plus a model of solvation (24 atoms): 724 s on 32 vCPUs (AMD EPYC).", "convergence of saddles, with the descents to their ends, by B3LYP-D4 in C-PCM water, in PySCF, 2 runs (24 atoms): 585 to 613 s each on 8 vCPUs (AMD EPYC).", "relaxation of the lowest candidates by B3LYP-D4 in C-PCM water, in PySCF, 3 runs (24 atoms): 277 to 348 s each on 8 vCPUs (Intel Xeon).", "vibrations by B3LYP-D4 in C-PCM water, in PySCF, 5 runs (24 atoms): 490 to 631 s each on 16 vCPUs (AMD EPYC, Intel Xeon).", "search by a learned potential (OrbMol-v2) plus a model of solvation, 3 runs (12 to 13 atoms): 17 to 329 s each on 16 vCPUs (AMD EPYC).", "relaxation of the lowest candidates by B3LYP-D4 in C-PCM water, in PySCF, 5 runs (3 to 13 atoms): 17 to 139 s each on 4 vCPUs (AMD EPYC).", "vibrations by B3LYP-D4 in C-PCM water, in PySCF, 5 runs (3 to 13 atoms): 7 to 368 s each on 4 vCPUs (AMD EPYC).", "search by a learned potential (OrbMol-v2) plus a model of solvation, 2 runs (3 to 4 atoms): 10 to 60 s each on 4 vCPUs (AMD EPYC).", "def2-TZVPD single points in PySCF, in four functionals in SMD water, and in ωB97M-V also in C-PCM and a vacuum, 10 runs (3 to 24 atoms): 18 to 741 s each on 4 vCPUs (AMD EPYC, Intel Xeon)."]}